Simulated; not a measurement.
{"formula": "BaCa2LaTe4", "space_group": "P2/m", "property": "orbital make-up of the electronic states", "method": {"name": "r²SCAN+rVV10, with Löwdin's projections of the states", "program": "our DFT code", "known_error": "In our tests on 61 crystals, our DFT code and VASP agreed within 0.05 eV on a centre and 1 point on a share nine times in ten, but another choice of orbitals often changes a share by 10 to 60% of itself, and typically moves a centre by 0.1 eV, or by 0.3 for an early metal's d and 0.7 for a metal's p."}, "notes": ["Our DFT code projects the states on free atoms' orbitals, made orthogonal by Löwdin's method, and our own script averages over energy, so counts and shares are approximate.", "A shell's centre is the mean energy of the middle 80% of its filled states, over all its element's atoms, and its marks are the means around their 10% and 90% points. Its count includes its share of the bonds, so a formally empty shell has one too.", "Energies are from the Fermi level, and states are counted down to −12 eV, or −17 for Ba 5p, La 5d, Te 5s and Te 5p. A shell may have gaps between its marks, so its centre is a mean and needn't be a level. Weight in a distant band can pull a mark far out, and the centre too.", "Densities of states are of both spins, and are converged to about 5%, except beside narrow peaks and in dips. Those at the Fermi level are averaged over about 0.1 eV, so beside a steep edge they take in its tail.", "The rest of the states lies in shells that aren't named, such as most elements' outer s, or in no orbital, as between the atoms. Most metals' empty p shells aren't projected on, so their neighbours' counts and shares take in part of that weight.", "The empty d shells of Ba and Ca are projected on for the shares, and not for the counts.", "The d shells of Ba, Ca and La are wide enough to take in part of the neighbours' states, so their weight in the filled states and at the Fermi level can be too high.", "The f shell of La is empty in the free atom, so its count is mixed in from other states, and its weight in the filled states and at the Fermi level depends much on the projection.", "These states are calculated without spin–orbit coupling, which would split Ba 5p and Te 5p."], "values": {"filled_shells": {"Ba 5p": {"electrons_per_atom": 6.0, "centre_eV": -14.54, "lower_mark_eV": -14.7, "upper_mark_eV": -13.5}, "La 5d": {"electrons_per_atom": 2.1, "centre_eV": null, "lower_mark_eV": null, "upper_mark_eV": -0.2}, "La 4f": {"electrons_per_atom": 0.2, "centre_eV": -2.71, "lower_mark_eV": -4.3, "upper_mark_eV": -0.1}, "Te 5s": {"electrons_per_atom": 1.8, "centre_eV": -11.97, "lower_mark_eV": -12.5, "upper_mark_eV": -11.7}, "Te 5p": {"electrons_per_atom": 5.1, "centre_eV": -3.62, "lower_mark_eV": -4.7, "upper_mark_eV": -2.8}}, "states_at_the_fermi_level_per_eV_per_atom": 0.32, "mean_states_per_eV_per_atom_in_ranges_from_the_fermi_level": {"−1.5 to 0 eV": 0.083, "−0.3 to 0 eV": 0.26, "0 to 0.3 eV": 0.44, "0 to 1.5 eV": 1.58}, "shares_at_the_fermi_level_percent": {"La 5d": 46, "Ca 3d": 19, "Ba 5d": 16, "Te 5p": 6, "La 4f": 6, "the rest": 6}, "states_at_the_fermi_level_per_eV_per_atom_of_its_element": {"Ba 5d": 0.4, "Ca 3d": 0.24, "La 5d": 1.18, "La 4f": 0.16, "Te 5s": 0.002, "Te 5p": 0.041}}, "structure": {"cell": {"a": 7.983, "b": 4.591, "c": 8.03, "beta": 109.2}, "sites": [["Ba", "1a", 0, 0, 0], ["Ca", "1e", 0.5, 0.5, 0], ["Ca", "1g", 0.5, 0, 0.5], ["La", "1f", 0, 0.5, 0.5], ["Te", "2m", 0.2634, 0, 0.7455], ["Te", "2n", 0.2698, 0.5, 0.2669]], "relaxed_in": "r²SCAN+rVV10", "starting_structure": "a calculated one from the Alexandria database"}, "ground_state": {"method": "r²SCAN+rVV10", "program": "our DFT code", "energy_above_hull_meV_per_atom": 53, "magnetic_order": "none"}, "notes_on_the_results": {"notes": ["Part of La 5d lies far down, among the s bands, which pull its lower mark down to −8.9 eV, and can pull its centre too, which comes out at −3.26 eV, so neither is given as a value.", "Within 1.5 eV of the Fermi level the density of states, per eV and atom and averaged over about 0.1 eV, is highest (5.78) at +0.95 eV. It stays above half of that from +0.83 to +1.08 eV. Unaveraged, it is under 0.002, as in a gap or a very light band, from about −2.19 to −0.74 eV."]}, "run_times": {"this_property": ["Our DFT code, r²SCAN+rVV10 single point with density of states, 2 runs (8 atoms, 200 k-points, 1,134-point k-mesh for the density of states): 43 s each on 16 vCPUs (AMD EPYC).", "Of these, the runs added for the analysis of the shells (methods run: r²SCAN+rVV10) used 11 vCPU-minutes.", "Of these, the runs added for the analysis of the Fermi level (methods run: r²SCAN+rVV10) used 11 vCPU-minutes.", "A calculation may also rest on runs that weren't added for it."]}}